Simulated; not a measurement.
{"material": "amorphous SiO₂/largely crystalline HfO₂ with an oxide layer of 50% Ba and 50% Bi", "family": "dipole layers between amorphous silica and largely crystalline hafnia", "design": {"dopant": "Ba", "codopant": "Bi", "share": 50}, "added_cations_1e14_per_cm2": {"Ba": 3.63, "Bi": 3.63}, "method": "Learned potentials made this structure. NEP89 quenched the two films, and PET-MAD relaxed them, and then, with every mass set to 25 u, melted the middle of the stack at 5000 K, held it at 3200 K for 4.5 ps, cooled it to 1400 K in 9 ps and then to 100 K, and relaxed it. r²SCAN at 500 eV (PAW, Γ point, dipole correction) then relaxed it for up to 12 steps, towards 0.12 eV/Å. Atoms tagged 0 stayed where the potentials put them, and those tagged 2 moved as one body. The undoped stacks' and crystalline oxides' values were calculated beforehand in the DFT code, with the same PAW files. A threshold shift is the vacuum step of a blank, which is the same stack with a layer of HfO₂, less this stack's.", "check_against_measurements": "This method missed its check: for six elements, differences between mean shifts were 0.32 V off, where 0.25 was allowed and predicting no change gives 0.44. That supports a large change's direction, and not its size. The other quantities are unchecked. No measured shift was compared for Ba. No measured shift was compared for Bi.", "limits": "There is no silicon channel, gate metal or fixed charge, and the layer was put at the interface by hand. The potentials have no explicit long-range electrostatics. PET-MAD's energies favour large dipoles more than r²SCAN's do, so it probably exaggerates differences between layers. The slab's free faces can set its gap. The melt's height is fixed by an assumed volume for each oxide, which the added thickness mostly repeats.", "note": "This is one small glass. Its step scatters from glass to glass by 0.6 to 1.2 V, depending on the layer, so only the mean of many is a prediction. A state's shares are as the DFT code divides it among the atoms, and another division would give other shares.", "zero_of_the_shifts": "The blank only adds HfO₂ to HfO₂, which should shift nothing, yet its vacuum step lies 0.26 ± 0.05 V from that of the stack with no layer, for an unknown cause. So the zero of these shifts is unsure by about that much, and those from the blank were mostly more negative than the measured ones.", "threshold_shift_of_all_cells_V": {"mean": -1.156, "standard_error": 0.077, "cells": 127, "mean_from_the_stack_with_no_layer": -0.893}, "r2SCAN": {"vacuum_step_hafnia_less_silica_eV": -0.459, "slab_gap_eV": 3.368, "highest_filled_state_shares": {"O": 0.8, "Si": 0.02, "Hf": 0.03, "Ba": 0.01, "Bi": 0.16}, "lowest_empty_state_shares": {"O": 0.46, "Si": 0.03, "Hf": 0.03, "Ba": 0.01, "Bi": 0.47}, "threshold_shift_V": -1.129, "largest_force_left_eV_per_angstrom": 0.09, "dopants": {"Ba": {"effective_coordination_number": 5.81, "oxygen_bond_angstrom": 2.706, "share_of_its_oxygens_on_Si": 0.24, "share_of_its_oxygens_on_Hf": 0.72}, "Bi": {"effective_coordination_number": 3.54, "oxygen_bond_angstrom": 2.185, "share_of_its_oxygens_on_Si": 0.23, "share_of_its_oxygens_on_Hf": 0.69}}, "Si_O_Si_bridges": 46, "oxygens_on_one_Si": 4, "O_O_bonds": 0}, "structure_from_the_learned_potentials": {"cell_angstrom": [10.5, 10.5, 30.0], "elements": "O Si O O Si O O O O O O O Si Si O O Si Si O O Si O O O O O O Si Si O Si Si O Si Si Si O Si O O O Si Si O O O O O Si Si O O Si Si O O O O O O Si O O O O Si O O O O Si O O O O Hf O O Hf O O O O O O O Hf O O O O O O Hf O O O O Hf O O O Hf Hf O O Hf Hf O O O O O O O O Hf O Hf O Hf Hf O Hf O Hf O Hf O Hf Hf O Hf O O Hf O Hf Hf O O Hf O Hf Ba O O Ba O O Ba Bi O O O O Bi Bi Ba O O Bi", "tags": "111010100010011100000100100111111011000101011111000100100001010010110010122222112211112221212122112212111122211111121222122221212111212122211211111111111111111111", "positions_angstrom": [[2.49, 5.34, 10.457], [2.073, 8.382, 12.176], [10.302, 1.593, 10.964], [10.174, 3.996, 5.432], [6.23, 1.569, 12.03], [6.128, 1.006, 5.91], [5.8, 1.582, 10.466], [4.032, 7.667, 8.533], [0.287, 7.834, 7.748], [8.171, 8.088, 8.097], [3.277, 9.19, 12.891], [9.475, 1.37, 5.823], [5.433, 10.312, 6.804], [3.138, 4.046, 9.69], [9.927, 8.54, 10.062], [8.898, 10.014, 11.838], [9.619, 8.668, 8.498], [2.504, 10.096, 7.066], [2.319, 4.42, 5.81], [2.261, 8.677, 6.264], [0.765, 8.012, 6.203], [6.963, 7.139, 10.155], [1.303, 0.606, 6.693], [10.314, 9.224, 5.592], [0.638, 9.034, 12.456], [5.412, 8.695, 6.486], [7.575, 3.194, 5.734], [3.263, 6.056, 11.681], [4.08, 10.339, 12.029], [4.587, 3.853, 10.426], [6.17, 6.867, 11.536], [8.832, 0.942, 11.068], [10.222, 4.073, 10.042], [4.936, 7.294, 7.229], [5.226, 4.231, 11.868], [0.661, 2.99, 10.842], [6.409, 2.52, 8.036], [6.594, 1.3, 9.097], [6.242, 6.45, 7.676], [2.049, 2.865, 9.967], [8.523, 5.543, 8.656], [9.705, 8.586, 11.664], [10.264, 0.127, 6.477], [8.104, 1.013, 9.634], [0.989, 3.365, 12.406], [5.53, 0.269, 12.668], [6.463, 5.244, 11.845], [6.338, 7.801, 12.779], [9.132, 2.937, 6.14], [0.816, 5.0, 6.064], [6.099, 10.469, 8.287], [4.544, 6.866, 11.129], [6.217, 2.586, 6.411], [9.75, 4.507, 8.53], [2.208, 6.818, 12.673], [9.269, 3.171, 7.744], [0.504, 5.069, 7.662], [4.152, 6.164, 6.352], [0.719, 6.55, 5.5], [4.335, 9.684, 10.545], [3.755, 4.588, 6.583], [3.967, 4.935, 12.671], [2.544, 9.824, 8.658], [3.454, 4.271, 8.147], [2.283, 8.163, 10.579], [7.463, 6.754, 8.669], [5.597, 2.903, 12.716], [7.847, 1.72, 12.153], [3.888, 0.28, 6.663], [4.923, 3.544, 6.084], [3.387, 8.786, 9.556], [9.679, 10.195, 7.94], [9.259, 3.84, 20.893], [2.646, 2.325, 22.548], [10.42, 2.317, 22.743], [4.05, 7.566, 23.038], [2.678, 0.568, 24.499], [7.93, 0.569, 24.5], [10.191, 5.704, 20.108], [4.209, 0.62, 20.892], [10.414, 5.813, 22.747], [7.924, 4.068, 24.514], [5.338, 9.885, 18.096], [7.265, 7.656, 16.544], [6.591, 8.18, 20.11], [4.093, 7.471, 20.926], [9.297, 4.064, 23.038], [2.674, 4.065, 24.509], [0.239, 0.562, 24.558], [3.825, 6.931, 15.941], [2.638, 5.811, 22.551], [10.404, 9.529, 19.348], [7.887, 5.811, 22.553], [1.498, 2.373, 16.928], [7.897, 2.327, 22.553], [10.421, 9.312, 22.739], [5.491, 9.26, 15.325], [1.227, 7.204, 20.604], [1.388, 2.316, 24.131], [7.927, 7.564, 24.504], [1.514, 0.814, 20.781], [5.486, 7.571, 24.568], [2.397, 5.921, 16.885], [8.286, 9.219, 20.357], [8.274, 1.963, 18.558], [3.057, 2.294, 18.282], [4.05, 4.068, 23.038], [6.639, 2.319, 24.135], [5.167, 9.316, 22.746], [0.751, 0.353, 16.828], [9.252, 0.8, 20.918], [5.901, 2.911, 19.713], [3.935, 4.207, 20.924], [8.44, 0.203, 16.208], [2.108, 4.152, 16.071], [0.236, 7.565, 24.563], [9.623, 0.481, 17.97], [5.49, 0.568, 24.561], [9.302, 7.562, 23.035], [5.483, 4.068, 24.567], [4.983, 9.4, 19.989], [4.056, 0.569, 23.034], [2.675, 7.564, 24.506], [6.634, 5.817, 24.138], [5.171, 2.32, 22.745], [7.54, 1.974, 20.387], [5.163, 5.819, 22.752], [1.538, 9.325, 20.469], [2.644, 9.315, 22.55], [2.79, 5.938, 20.376], [6.859, 9.566, 16.815], [0.311, 2.183, 18.656], [1.387, 9.312, 24.13], [8.166, 9.554, 18.412], [7.896, 9.315, 22.551], [0.47, 2.438, 20.587], [0.233, 4.063, 24.564], [9.307, 0.564, 23.033], [6.637, 9.316, 24.132], [9.138, 7.395, 20.873], [3.508, 5.791, 18.562], [1.383, 5.812, 24.135], [10.047, 2.803, 16.209], [4.022, 2.409, 19.982], [6.374, 5.716, 20.188], [3.002, 9.227, 19.227], [6.726, 0.204, 20.478], [10.439, 5.606, 13.767], [8.708, 5.349, 18.698], [3.113, 1.131, 12.093], [10.078, 0.696, 14.42], [9.731, 7.14, 17.15], [2.073, 1.49, 15.059], [1.063, 7.205, 15.961], [9.231, 7.267, 12.349], [1.266, 4.351, 20.476], [2.828, 2.663, 13.549], [5.77, 7.219, 14.961], [3.097, 9.481, 16.572], [0.721, 5.943, 18.322], [9.191, 5.533, 15.917], [8.422, 3.865, 17.045]]}, "structure_after_r2SCAN": {"cell_angstrom": [10.5, 10.5, 30.0], "elements": "O Si O O Si O O O O O O O Si Si O O Si Si O O Si O O O O O O Si Si O Si Si O Si Si Si O Si O O O Si Si O O O O O Si Si O O Si Si O O O O O O Si O O O O Si O O O O Si O O O O Hf O O Hf O O O O O O O Hf O O O O O O Hf O O O O Hf O O O Hf Hf O O Hf Hf O O O O O O O O Hf O Hf O Hf Hf O Hf O Hf O Hf O Hf Hf O Hf O O Hf O Hf Hf O O Hf O Hf Ba O O Ba O O Ba Bi O O O O Bi Bi Ba O O Bi", "tags": "111010100010011100000100100111111011000101011111000100100001010010110010122222112211112221212122112212111122211111121222122221212111212122211211111111111111111111", "positions_angstrom": [[2.437, 5.279, 10.422], [1.987, 8.309, 12.127], [10.278, 1.563, 10.968], [10.174, 3.996, 5.432], [6.181, 1.506, 12.033], [6.128, 1.006, 5.91], [5.793, 1.536, 10.462], [4.032, 7.667, 8.533], [0.287, 7.834, 7.748], [8.171, 8.088, 8.097], [3.177, 9.122, 12.849], [9.475, 1.37, 5.823], [5.433, 10.312, 6.804], [3.095, 3.986, 9.672], [9.955, 8.488, 10.033], [8.816, 9.953, 11.713], [9.619, 8.668, 8.498], [2.504, 10.096, 7.066], [2.319, 4.42, 5.81], [2.261, 8.677, 6.264], [0.765, 8.012, 6.203], [6.906, 7.096, 10.146], [1.303, 0.606, 6.693], [10.314, 9.224, 5.592], [0.551, 8.961, 12.416], [5.412, 8.695, 6.486], [7.575, 3.194, 5.734], [3.186, 5.967, 11.676], [4.009, 10.298, 12.052], [4.518, 3.749, 10.425], [6.117, 6.788, 11.533], [8.804, 0.924, 11.033], [10.194, 4.048, 10.04], [4.936, 7.294, 7.229], [5.141, 4.136, 11.871], [0.647, 2.95, 10.812], [6.409, 2.52, 8.036], [6.594, 1.3, 9.097], [6.242, 6.45, 7.676], [1.994, 2.802, 9.887], [8.523, 5.543, 8.656], [9.64, 8.527, 11.611], [10.264, 0.127, 6.477], [8.116, 1.062, 9.591], [0.993, 3.36, 12.351], [5.493, 0.195, 12.659], [6.377, 5.155, 11.805], [6.304, 7.683, 12.803], [9.132, 2.937, 6.14], [0.816, 5.0, 6.064], [6.099, 10.469, 8.287], [4.476, 6.79, 11.156], [6.217, 2.586, 6.411], [9.75, 4.507, 8.53], [2.109, 6.747, 12.624], [9.269, 3.171, 7.744], [0.504, 5.069, 7.662], [4.152, 6.164, 6.352], [0.719, 6.55, 5.5], [4.294, 9.648, 10.564], [3.755, 4.588, 6.583], [3.859, 4.817, 12.652], [2.544, 9.824, 8.658], [3.454, 4.271, 8.147], [2.229, 8.122, 10.532], [7.463, 6.754, 8.669], [5.571, 2.837, 12.73], [7.811, 1.653, 12.149], [3.888, 0.28, 6.663], [4.923, 3.544, 6.084], [3.361, 8.765, 9.56], [9.679, 10.195, 7.94], [8.541, 3.389, 20.648], [1.928, 1.86, 22.302], [9.702, 1.852, 22.497], [3.332, 7.102, 22.792], [1.96, 0.103, 24.253], [7.212, 0.104, 24.254], [9.487, 5.249, 19.863], [3.515, 0.163, 20.651], [9.696, 5.348, 22.501], [7.206, 3.603, 24.268], [4.679, 9.576, 17.903], [6.574, 7.4, 16.276], [5.902, 7.732, 19.801], [3.395, 7.011, 20.686], [8.579, 3.599, 22.793], [1.956, 3.6, 24.263], [-0.479, 0.097, 24.312], [3.182, 6.708, 15.871], [1.919, 5.346, 22.305], [9.736, 9.052, 19.118], [7.169, 5.346, 22.307], [0.851, 2.061, 16.737], [7.179, 1.862, 22.307], [9.703, 8.847, 22.493], [4.838, 9.103, 15.126], [0.529, 6.746, 20.365], [0.67, 1.851, 23.885], [7.209, 7.1, 24.258], [0.845, 0.365, 20.487], [4.767, 7.106, 24.322], [1.78, 5.597, 16.699], [7.591, 8.756, 20.112], [7.626, 1.584, 18.325], [2.432, 1.876, 18.03], [3.332, 3.603, 22.792], [5.921, 1.854, 23.889], [4.448, 8.851, 22.5], [0.12, 0.05, 16.635], [8.591, 0.366, 20.642], [5.227, 2.459, 19.474], [3.237, 3.74, 20.682], [7.83, -0.071, 16.053], [1.593, 3.83, 15.812], [-0.483, 7.1, 24.317], [8.997, 0.09, 17.821], [4.772, 0.103, 24.315], [8.584, 7.098, 22.789], [4.765, 3.603, 24.321], [4.304, 8.961, 19.753], [3.338, 0.105, 22.788], [1.957, 7.099, 24.26], [5.916, 5.352, 23.892], [4.453, 1.855, 22.5], [6.868, 1.54, 20.15], [4.445, 5.354, 22.506], [0.871, 8.853, 20.234], [1.926, 8.85, 22.304], [2.088, 5.473, 20.149], [6.214, 9.321, 16.616], [-0.344, 1.828, 18.435], [0.669, 8.847, 23.885], [7.497, 9.18, 18.192], [7.178, 8.85, 22.305], [-0.205, 1.99, 20.38], [-0.485, 3.598, 24.319], [8.589, 0.099, 22.787], [5.919, 8.851, 23.887], [8.423, 6.919, 20.617], [2.861, 5.309, 18.359], [0.665, 5.347, 23.889], [9.474, 2.56, 15.958], [3.36, 1.954, 19.752], [5.66, 5.267, 19.948], [2.327, 8.765, 18.978], [6.062, -0.238, 20.272], [10.036, 5.376, 13.631], [8.038, 4.904, 18.404], [3.087, 1.111, 12.136], [9.532, 0.363, 14.315], [9.04, 6.701, 16.906], [1.517, 1.23, 14.88], [0.375, 6.799, 15.729], [9.106, 7.223, 12.256], [0.56, 3.915, 20.249], [2.57, 2.54, 13.701], [5.116, 7.061, 14.741], [2.475, 9.232, 16.39], [0.056, 5.526, 18.076], [8.453, 5.162, 15.614], [7.752, 3.457, 16.757]]}, "run_times": ["melt and quench of 2 cells with the learned potential PET-MAD, 64 runs (162 atoms): 2,281 to 5,493 s each on 4 vCPUs (AMD EPYC, Intel Xeon).", "r²SCAN relaxation, 128 runs (162 atoms): 98 to 1,058 s each on 16 vCPUs (AMD EPYC, Intel Xeon).", "HSE06 single point, 4 runs (162 atoms): 398 to 1,083 s each on 16 vCPUs (AMD EPYC, Intel Xeon)."]}